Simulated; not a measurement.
{"formula": "LuHfH4", "space_group": "P4/mmm", "property": "Bader charges", "method": {"name": "r²SCAN, with Bader's analysis of the density", "program": "our DFT code", "known_error": "In our tests on over 100 crystals, our DFT code's and VASP's mean charges of an element differed by 0.01 e in the median, and by about 0.3 e at most, in perchlorates, where our DFT code's match a calculation with all the electrons."}, "notes": ["A Bader charge is not an oxidation state: in a salt it's usually smaller, and in an alloy it also counts how the atoms share the space.", "Our own script averages the atoms' charges, and gives any maximum of the density on a bond between two like atoms of a non-metal or metalloid to those atoms.", "Electrons between the atoms, as in an electride, count as an atom's unless the density has a maximum there.", "The values leave out spin–orbit coupling."], "structure": {"cell": {"a": 3.386, "c": 4.913}, "sites": [["Lu", "1a", 0, 0, 0], ["Hf", "1d", 0.5, 0.5, 0.5], ["H", "4i", 0, 0.5, 0.2666]], "relaxed_in": "r²SCAN", "starting_structure": "a calculated one, made by putting other elements into a structure from the Materials Project or the Crystallography Open Database and relaxing it with the learned potential PET-OMat"}, "values": {"mean_charges_e": {"Lu": 1.65, "Hf": 1.61, "H": -0.81}, "mean_basin_volumes_Å3": {"Lu": 13.9, "Hf": 14.8, "H": 6.9}}, "ground_state": {"method": "r²SCAN", "program": "our DFT code", "energy_above_hull_meV_per_atom": 0, "magnetic_order": "none"}, "run_times": {"this_property": ["Our DFT code, r²SCAN single point with Bader charges (6 atoms, 1,536 k-points): 8 s on 4 vCPUs (AMD EPYC)."]}}